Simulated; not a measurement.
{"formula": "YRhGe", "space_group": "Pnma", "property": "orbital make-up of the electronic states", "method": {"name": "r²SCAN, with Löwdin's projections of the states", "program": "our DFT code", "known_error": "In our tests on 61 crystals, our DFT code and VASP agreed within 0.05 eV on a centre and 1 point on a share nine times in ten, but another choice of orbitals often changes a share by 10 to 60% of itself, and typically moves a centre by 0.1 eV, or by 0.3 for an early metal's d and 0.7 for a metal's p."}, "notes": ["Our DFT code projects the states on free atoms' orbitals, made orthogonal by Löwdin's method, and our own script averages over energy, so counts and shares are approximate.", "A shell's centre is the mean energy of the middle 80% of its filled states, over all its element's atoms, and its marks are the means around their 10% and 90% points. Its count includes its share of the bonds, so a formally empty shell has one too.", "Energies are from the Fermi level, and states are counted down to −12 eV, or −17 for Y 4d, Ge 4s and Ge 4p. A shell may have gaps between its marks, so its centre is a mean and needn't be a level. Weight in a distant band can pull a mark far out, and the centre too.", "Densities of states are of both spins, and are converged to about 5%, except beside narrow peaks and in dips. Those at the Fermi level are averaged over about 0.1 eV, so beside a steep edge they take in its tail.", "The rest of the states lies in shells that aren't named, such as most elements' outer s, or in no orbital, as between the atoms. Most metals' empty p shells aren't projected on, so their neighbours' counts and shares take in part of that weight.", "The d shell of Y is wide enough to take in part of the neighbours' states, so its weight in the filled states and at the Fermi level can be too high."], "structure": {"cell": {"a": 6.93, "b": 4.294, "c": 7.541}, "sites": [["Y", "4c", 0.0024, 0.25, 0.1957], ["Rh", "4c", 0.1545, 0.25, 0.5679], ["Ge", "4c", 0.2901, 0.25, 0.896]], "relaxed_in": "r²SCAN", "starting_structure": "a calculated one from the Materials Project"}, "values": {"filled_shells": {"Y 4d": {"electrons_per_atom": 2.1, "centre_eV": -2.49, "lower_mark_eV": -7.2, "upper_mark_eV": -0.4}, "Rh 4d": {"electrons_per_atom": 8.3, "centre_eV": -2.68, "lower_mark_eV": -4.3, "upper_mark_eV": -1.2}, "Ge 4s": {"electrons_per_atom": 1.3, "centre_eV": -9.2, "lower_mark_eV": -9.8, "upper_mark_eV": -5.7}, "Ge 4p": {"electrons_per_atom": 2.9, "centre_eV": -3.13, "lower_mark_eV": -4.8, "upper_mark_eV": -0.7}}, "states_at_the_fermi_level_per_eV_per_atom": 0.4, "mean_states_per_eV_per_atom_in_ranges_from_the_fermi_level": {"−1.5 to 0 eV": 0.62, "−0.3 to 0 eV": 0.5, "0 to 0.3 eV": 0.44, "0 to 1.5 eV": 0.5}, "shares_at_the_fermi_level_percent": {"Y 4d": 35, "Rh 4d": 32, "Ge 4p": 25, "Ge 4s": 2, "the rest": 6}, "states_at_the_fermi_level_per_eV_per_atom_of_its_element": {"Y 4d": 0.42, "Rh 4d": 0.38, "Ge 4s": 0.024, "Ge 4p": 0.3}}, "ground_state": {"method": "r²SCAN", "program": "our DFT code", "energy_above_hull_meV_per_atom": 0, "magnetic_order": "none"}, "notes_on_the_results": {"notes": ["Within 1.5 eV of the Fermi level the density of states, per eV and atom and averaged over about 0.1 eV, is highest (0.89) at the lower end of that range. Within 1.5 eV of the Fermi level it is lowest (0.39) at +1.10 eV."]}, "run_times": {"this_property": ["Our DFT code, r²SCAN single point with density of states (12 atoms, 200 k-points, 1,350-point k-mesh for the density of states): 28 s on 16 vCPUs (AMD EPYC)."]}}